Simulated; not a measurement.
{"formula": "Ta3NbMn4", "space_group": "Pmmm", "property": "optical response and colour of a metal", "method": {"name": "r²SCAN", "program": "dft", "known_error": "In our tests on 21 metals, its reflectance near 633 nm missed the measured one by 4 percentage points in the median, but by 19 to 28 in copper, TiN and AuAl₂, and in an earlier test by 38 in VN."}, "notes": ["The spectrum is that of independent particles, without local fields or spin–orbit coupling. The free electrons' damping isn't calculated, but taken as 0.1 eV. The transitions between bands are smeared by 0.1 eV, and their lifetimes, which would smooth peaks and dips, are left out.", "A reflectance is a flat surface's at normal incidence, and the colour is that of its mirror reflection in daylight. They and ε are means over polarisations. The film is free-standing and has that mean ε, and the sunlight is AM1.5G. The sphere is far smaller than the wavelength, and a value for a range is a mean over photon energy.", "The lowest plasmon is taken as the first energy at which ε₁ rises through zero with an ε₂ under 2, or under 5 if that zero is sharp. The strongest peak of energy loss can lie far higher. Over 8 eV ε₁ often grazes zero, so the plasmon can be many eV wide, and another zero could have counted. Its energy hasn't been tested against measurement."], "structure": {"cell": {"a": 3.045, "b": 4.309, "c": 8.619}, "sites": [["Ta", "1a", 0, 0, 0], ["Ta", "2r", 0, 0.5, 0.2496], ["Nb", "1c", 0, 0, 0.5], ["Mn", "1f", 0.5, 0.5, 0], ["Mn", "1h", 0.5, 0.5, 0.5], ["Mn", "2s", 0.5, 0, 0.2495]], "relaxed_in": "r²SCAN", "starting_structure": "a calculated one from the Alexandria database"}, "values": {"unscreened_plasma_energy_of_free_electrons_eV": 4.71, "polarisation_of_plasmon_and_onset": "none, as they are those of the mean ε", "lowest_plasmon_eV": 22.22, "interband_onset_eV": null, "reflectance_percent": {"450 nm": 62, "550 nm": 61, "633 nm": 59, "650 nm": 59}, "permittivity_at_633_nm": {"ε1": 21, "ε2": 37}, "interband_ε2": {"0.5 eV": 1.4, "0.75 eV": 1.5, "1 eV": 6.4, "1.25 eV": 20, "1.5 eV": 29, "2 eV": 37, "3 eV": 29, "5 eV": 16}, "colour_CIELAB": {"L*": 82, "a*": -1, "b*": -1, "C*": 1}, "sunlight_absorbed_by_an_opaque_piece_percent": 43, "daylight_through_a_10_nm_film_percent": 10, "width_of_hyperbolic_range_eV": 0.0, "absorption_of_a_small_sphere_in_water_um2_per_um3": {"400 to 700 nm": 6.7, "700 to 1350 nm": 1.9}, "mean_interband_ε2_from_800_to_2500_nm": 11}, "ground_state": {"method": "r²SCAN", "program": "dft", "energy_above_hull_meV_per_atom": 13, "magnetic_order": "none"}, "notes_on_the_results": {"notes": ["The mean ε₁ first rises through zero at 0.75 eV, but with an ε₂ of 6.6 that is too damped to count as a plasmon. The lowest zero that is sharp, or has little loss, is the plasmon at 22.22 eV.", "Up to 8 eV, the mean ε₂ of the transitions between bands has a local peak of 41 at 2.3 eV. It is already over 1 at 0.3 eV, the lowest energy that is looked at, so no onset is given. A clear window, in which it stays under 1 just above the plasmon, is looked for only where the plasmon lies under 5 eV.", "Between 0.5 and 5 eV, a small sphere of it in water absorbs with its most prominent peak at 0.73 eV, where its cross-section for each volume is 11 μm² per μm³ and ε is −3.3 + 6.9i for the polarisation that absorbs most. By 5 eV that cross-section has risen further, to 32. The sphere's plasmon needs ε₁ near −3.5 and a small ε₂.", "From 4.40 eV to 4.50 eV, ε₁ is negative for one polarisation and positive for another. But to count as hyperbolic it has to be larger in size than ε₂ in both, and no such range is 0.05 eV wide. Within that stretch it comes nearest at 4.43 eV, where ε is 0.08 + 17i along a, −0.32 + 16i along b and 0.33 + 17i along c."]}, "run_times": {"this_property": ["r²SCAN single point with independent-particle optics (8 atoms, 512 k-points, 134 bands, k·p interpolation between the k-points): 2.4 min on 4 vCPUs (AMD EPYC)."]}}